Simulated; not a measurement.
{"material": "amorphous Si₅₉La₂₇Al₁₄ oxynitride with 18% N", "family": "silicate glasses and oxynitrides", "design": {"base": "Si", "second": "Al", "second_percent": 14, "third": "La", "third_percent": 27, "fourth": null, "fourth_percent": 0, "nitrogen": 18}, "nominal_atomic_percent": {"Al": 5.29, "La": 10.2, "N": 11.2, "O": 51.02, "Si": 22.29}, "method": "The learned potential PET-MAD-S 1.6 cooled 6 melts of about 99 atoms (starting temperature 3500 to 4300 K) at 76 to 95 K/ps, with its pressure corrected to DFT's, to 45% of their starting temperature, and then to 300 K in a few ps. r²SCAN+rVV10 then relaxed each glass's atoms and volume at 0 K. Springs kept the hot anions from pairing. So fast a quench leaves more disorder than a real glass has, and the composition may really crystallise or unmix. VASP then calculated the cells in r²SCAN+rVV10 at one k-point, without spin. A cell counts as relaxed if no force is over 0.15 eV/Å. A learned potential proposes how the ions follow a strain or a field, and directions in which it slides are pinned. That can leave one cell's modulus a fifth too high. The moduli are Voigt's averages, an upper bound. Neighbours are counted within 1.32 times the cation's usual distance to its three nearest anions, and their means are over the cations. The mean bond length averages each kind of bond's median. The formation energy is from the elements' crystals and molecules, whose runs had their own cutoff and k-meshes, with no correction. ε∞ and the Born charges are plain r²SCAN's. The spectrum is VASP's r²SCAN+U, with a U of 3 eV on La's 4f shell, in Dudarev's form. It is of independent electrons on a 2×2×2 mesh, with the empty bands raised by HSE06's shift from r²SCAN+U's levels. Tauc's line is fitted where α is 30,000 to 200,000 per cm, and no gap is given where it ends well below the cells' lowest transitions. The index is at 633 nm, from ε∞ in a finite field, with that spectrum's dispersion.", "check_against_measurements": {"summary": "Against measurements on dense films and bulk glasses of oxides and oxynitrides, this method's mean error, and its root-mean-square error in a change, were: density 1% low and 5% (45 cases); Young's modulus 18% low and 21% (29 cases); index 1% high and 3% (34 cases); dielectric constant κ 3% low and 37% (76 cases); Tauc gap 13% low and 23% (31 cases, and 1 with no value). Over amorphous materials of all sorts, they were 1% high and 2% for 50 bond lengths, and 1% high and 13% for 53 coordination numbers. No formation energy or thermal conductivity was compared. Those cases had no U on La, so the Tauc gap and the index with it haven't been compared with measurements.", "properties": {"density": {"bar": "met", "least_change_taken_as_resolved": "12%"}, "Young's modulus": {"bar": "missed, with an error in a change of 21% (23% among films), against a bar of 11% and 64% for predicting no change", "least_change_taken_as_resolved": "26%"}, "refractive index": {"bar": "missed, with an error in a change of 4.1% among films, against a bar of 3.5% and 19% for predicting no change", "least_change_taken_as_resolved": "7%"}, "dielectric constant κ": {"bar": "missed, with an error in a change of 37% (45% among films), against a bar of 15% and 90% for predicting no change", "least_change_taken_as_resolved": "45%"}, "Tauc gap": {"bar": "missed, with an error in a change of 23%, against a bar of 9% and 39% for predicting no change", "least_change_taken_as_resolved": "26%"}, "mean bond length": {"bar": "missed, with an error in a change of 2.7% among films, against a bar of 2% and 22% for predicting no change", "least_change_taken_as_resolved": "4%"}, "mean coordination number": {"bar": "missed, with an error in a change of 13% (15% among films), against a bar of 10% and 69% for predicting no change", "least_change_taken_as_resolved": "17%"}}}, "density_g_per_cm3": {"mean": 3.904, "standard_error": 0.028, "cells": 6}, "youngs_modulus_gpa": {"mean": 91.13, "standard_error": 4.148, "cells": 6}, "refractive_index": {"mean": 1.785, "standard_error": 0.005, "cells": 4}, "static_dielectric_constant": {"mean": 10.545, "standard_error": 0.253, "cells": 4}, "tauc_gap_ev": {"mean": 5.209, "standard_error": 0.08, "cells": 4}, "mean_coordination": {"mean": 4.866, "standard_error": 0.033, "cells": 6}, "mean_bond_length_angstrom": {"mean": 2.024, "standard_error": 0.008, "cells": 6}, "formation_energy_ev_per_atom": {"mean": -2.878, "standard_error": 0.005, "cells": 6}, "reuss_lower_bound_on_youngs_modulus_gpa": 81.415, "neighbours": {"Al": {"N": {"number": 0.968, "median_distance_angstrom": 1.867}, "O": {"number": 3.258, "median_distance_angstrom": 1.776}}, "La": {"N": {"number": 1.049, "median_distance_angstrom": 2.587}, "O": {"number": 5.984, "median_distance_angstrom": 2.542}}, "N": {"Al": {"number": 0.455, "median_distance_angstrom": 1.867}, "La": {"number": 0.97, "median_distance_angstrom": 2.587}, "Si": {"number": 2.0, "median_distance_angstrom": 1.707}}, "O": {"Al": {"number": 0.333, "median_distance_angstrom": 1.776}, "La": {"number": 1.205, "median_distance_angstrom": 2.542}, "Si": {"number": 1.314, "median_distance_angstrom": 1.638}}, "Si": {"N": {"number": 1.0, "median_distance_angstrom": 1.707}, "O": {"number": 3.015, "median_distance_angstrom": 1.638}}}, "spectrum": {"note": "Near and below the gap it includes the defect states that so fast a quench leaves.", "photon_energy_ev": [4.2, 4.7, 5.2, 5.7, 6.2, 6.7, 7.2, 7.7, 8.2], "epsilon_2": [0.0, 0.01, 0.033, 0.14, 0.352, 0.708, 1.232, 1.735, 2.403]}, "notes_on_the_results": {"remarks": ["HSE06's highest filled and lowest empty levels at Γ, which may be a defect's, lie 4.73, 4.41, 4.39, 4.75 eV apart in the cells. It puts the six levels on each side of the gap 1.02 eV further apart, on average, than r²SCAN+U does.", "Tauc's line is fitted to the cells' mean r²SCAN+U spectrum of independent electrons, raised by that much, where α is 30,000 to 200,000 cm⁻¹. α first reaches 10,000 cm⁻¹ at 5.50 eV and 100,000 cm⁻¹ at 6.65 eV.", "The cells' own indices are 1.785, 1.775, 1.782, 1.798, and those cells' mean density is 3.877 g/cm³."]}, "run_times": ["melt and quench on the learned potential PET-MAD-S 1.6 (with VASP's single points, to correct its pressure), 6 runs (98 to 103 atoms): 5,913 to 7,333 s each on 4 vCPUs (AMD EPYC).", "r²SCAN+rVV10 relaxation in VASP, 6 runs (98 to 103 atoms): 288 to 1,149 s each on 16 vCPUs (AMD EPYC).", "r²SCAN response to a field in VASP, 4 runs (98 atoms): 1,122 to 1,870 s each on 16 vCPUs (AMD EPYC, Intel Xeon).", "r²SCAN+rVV10 force constants in VASP, 4 runs (98 atoms): 475 to 1,328 s each on 16 vCPUs (AMD EPYC).", "r²SCAN+rVV10 elastic constants in VASP, 6 runs (98 to 103 atoms): 839 to 1,720 s each on 16 vCPUs (AMD EPYC, Intel Xeon).", "HSE06 levels in VASP, 4 runs (98 atoms): 164 to 335 s each on 16 vCPUs (AMD EPYC).", "r²SCAN+U levels in VASP, 4 runs (98 atoms): 133 to 158 s each on 4 vCPUs (AMD EPYC, Intel Xeon).", "r²SCAN+U optical spectrum in VASP, 4 runs (98 atoms): 583 to 750 s each on 16 vCPUs (AMD EPYC, Intel Xeon)."]}